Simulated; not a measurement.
{"formula": "Cs4HgSb2", "space_group": "R-3m", "property": "electric field gradients and quadrupole couplings", "method": {"name": "r²SCAN+rVV10", "program": "dft", "known_error": "These runs use's own PAW data, which differ from the ground state's."}, "notes": ["The gradients are for atoms at rest. Vzz is the tensor's principal value of largest size. A coupling is the size of eQVzz/h, for the isotope's tabulated quadrupole moment Q (Stone, IAEA, INDC(NDS)-0833, 2021). A site's number counts its element's sites in the structure's order.", "Spin–orbit coupling is left out, which can move the gradients at and beside Hg and Sb. In our tests it moved some heavy elements' by next to nothing, and Bi's in Bi₂Se₃ by over half.", "We haven't compared a gradient at Hg with measurement, so the known error doesn't cover it.", "The remaining notes are on the crystal's structure and ground state.", "Without spin–orbit coupling, a narrow gap in r²SCAN+rVV10 of a compound of Sb, Te, Hg or Tl can be too wide as well as too narrow."], "values": {"sites": {"Cs1": {"Vzz_1e21_V_per_m2": 1.84, "asymmetry": 0.0, "isotope": "133Cs", "quadrupole_coupling_size_MHz": 0.153, "highest_NQR_line_MHz": 0.033}, "Cs2": {"Vzz_1e21_V_per_m2": 8.81, "asymmetry": 0.0, "isotope": "133Cs", "quadrupole_coupling_size_MHz": 0.73, "highest_NQR_line_MHz": 0.156}, "Hg": {"Vzz_1e21_V_per_m2": -65.9, "asymmetry": 0.0, "Vzz_axis": "along c (towards a neighbouring Sb)", "isotope": "201Hg", "quadrupole_coupling_size_MHz": 617, "highest_NQR_line_MHz": 308}, "Sb": {"Vzz_1e21_V_per_m2": 23.5, "asymmetry": 0.0, "isotope": "121Sb", "quadrupole_coupling_size_MHz": 309, "highest_NQR_line_MHz": 92.7}}}, "structure": {"cell": {"a": 6.451, "c": 31.14}, "sites": [["Cs", "6c", 0, 0, 0.2067], ["Cs", "6c", 0, 0, 0.3749], ["Hg", "3a", 0, 0, 0], ["Sb", "6c", 0, 0, 0.0853]], "relaxed_in": "r²SCAN+rVV10", "starting_structure": "a calculated one from the Open Quantum Materials Database"}, "ground_state": {"method": "r²SCAN+rVV10", "program": "dft", "energy_above_hull_meV_per_atom": 0, "magnetic_order": "none"}, "run_times": {"this_property": ["r²SCAN+rVV10 single point with electric field gradients (7 atoms, 108 k-points): 18 s on 4 vCPUs (Intel Xeon)."]}}